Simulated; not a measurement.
{"formula": "MnNiP2", "space_group": "Pmc2_1", "property": "magnetic moments under pressure", "method": {"name": "r²SCAN, from cells of slightly less and more volume with the shape and atoms relaxed, at 0 K", "program": "dft", "known_error": "In our tests of r²SCAN on three strongly magnetic metals, the net moment's fall with pressure was within 12% of the measured one in two of them, but three times too small in YFe₂, and in 29 crystals whose d ln m/d ln V was 1 or more, another meta-GGA found no magnetic order in half, and typically differed by a factor of two in the rest."}, "notes": ["The remaining notes are on the crystal's structure and ground state.", "r²SCAN can give a metal moments that are too large, or that the real one lacks, and can choose the wrong order."], "values": {"log_moment_slope_with_log_volume": 5.07, "hydrostatic_bulk_modulus_GPa": 85.9}, "structure": {"cell": {"a": 3.263, "b": 5.726, "c": 5.184}, "sites": [["Mn", "2a", 0, 0.0562, 0], ["Ni", "2b", 0.5, 0.4563, -0.0084], ["P", "2a", 0, 0.3233, 0.684], ["P", "2b", 0.5, 0.1718, 0.2989]], "relaxed_in": "r²SCAN", "starting_structure": "a calculated one from the Materials Project"}, "ground_state": {"method": "r²SCAN", "program": "dft", "energy_above_hull_meV_per_atom": 53, "magnetic_order": "antiferromagnetic"}, "notes_on_the_results": {"notes": ["With 2% less and more volume (steps of 0.02 in ln V), and the shape and atoms relaxed, in the same magnetic order, the pressure changes by +1.86 and −1.58 GPa, which is a bulk modulus of 85.9 GPa. Each 1% of volume changes a by 0.48%, b by 0.34% and c by 0.18%.", "The integral of the spin density's size, which is 0.61 μB per atom, changes by −10.70% when squeezed and by +9.56% when stretched, so d ln m/d ln V is 5.07."]}, "run_times": {"this_property": ["r²SCAN relaxation in a fixed cell, 6 runs (16 atoms, 462 k-points, spin-polarised): from 48 s (2 steps) to 86 s (4 steps) on 16 vCPUs (AMD EPYC), summing to 6.5 min."]}}